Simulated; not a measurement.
{"formula": "La2Rh3CuSn4", "space_group": "P-4m2", "property": "Mössbauer parameters", "of": {"nucleus": "119Sn"}, "method": {"name": "r²SCAN", "program": "dft", "known_error": "In our tests its isomer shifts missed 27 measured ones by 0.12 mm/s on average, and its splittings were typically a quarter off, and too large for tin(II)."}, "notes": ["The parameters are for atoms at rest. Velocities are for the γ ray of 23.87 keV. The splitting has the sign of eQVzz, for the excited level's tabulated quadrupole moment Q of −132 mb (Stone, IAEA, INDC(NDS)-0833, 2021). A site's number counts its element's sites in the structure's order.", "The isomer shift is against CaSnO₃ or SnO₂, from the density at the nucleus by a straight line that is fitted to the measured shifts of 27 sites. How well it ranks similar crystals hasn't been tested.", "Spin–orbit coupling is left out, which can move the gradients at and beside Sn. In our tests it moved some heavy elements' by next to nothing, and Bi's in Bi₂Se₃ by over half."], "structure": {"cell": {"a": 4.593, "c": 10.378}, "sites": [["La", "2g", 0, 0.5, 0.2429], ["Rh", "1a", 0, 0, 0], ["Rh", "2g", 0, 0.5, 0.6271], ["Cu", "1b", 0.5, 0.5, 0], ["Sn", "1c", 0.5, 0.5, 0.5], ["Sn", "1d", 0, 0, 0.5], ["Sn", "2g", 0, 0.5, 0.8755]], "relaxed_in": "r²SCAN", "starting_structure": "a calculated one from the Alexandria database"}, "values": {"sites": {"Sn1": {"isomer_shift_mm_per_s": 1.66, "quadrupole_splitting_mm_per_s": 0.58, "Vzz_1e21_V_per_m2": -6.99, "asymmetry": 0, "Vzz_axis": "along c"}, "Sn2": {"isomer_shift_mm_per_s": 1.68, "quadrupole_splitting_mm_per_s": 0.63, "Vzz_1e21_V_per_m2": -7.54, "asymmetry": 0, "Vzz_axis": "along c"}, "Sn3": {"isomer_shift_mm_per_s": 1.68, "quadrupole_splitting_mm_per_s": -0.39, "Vzz_1e21_V_per_m2": 4.65, "asymmetry": 0.06, "Vzz_axis": "at right angles to c"}}, "mean_isomer_shift_mm_per_s": 1.68}, "ground_state": {"method": "r²SCAN", "program": "dft", "energy_above_hull_meV_per_atom": 27, "magnetic_order": "none"}, "notes_on_the_results": {"notes": ["By Löwdin's projections, Sn1's valence shell holds 1.33 s and 2.71 p electrons, of which the p orbital along the axis of Vzz holds 0.99 electrons, and the two across it 0.86 each on average; Sn2's valence shell holds 1.34 s and 2.71 p electrons, of which the p orbital along the axis of Vzz holds 0.99 electrons, and the two across it 0.86 each on average; Sn3's valence shell holds 1.38 s and 2.97 p electrons, of which the p orbital along the axis of Vzz holds 1.04 electrons, and the two across it 0.96 each on average. These counts move charge from anions to cations, so they compare only between sites with like neighbours, and to about 0.03 electron. In our tests an imbalance of under 0.2 electron followed the gradient poorly. In a few test crystals an s electron was worth about +3.6 mm/s of shift, and a p electron −0.4."]}, "run_times": {"this_property": ["r²SCAN single point with electric field gradients, 2 runs (10 atoms): 22 s (864 k-points) and 31 s (1,800 k-points) on 16 vCPUs (AMD EPYC).", "r²SCAN single point (10 atoms, 384 k-points): 54 s on 4 vCPUs (AMD EPYC).", "Together these used 18 vCPU-minutes."]}}